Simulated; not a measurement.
{"material": "amorphous SiO₂/largely crystalline HfO₂ with an oxide layer of 75% Sn and 25% C", "family": "dipole layers between amorphous silica and largely crystalline hafnia", "design": {"dopant": "C", "codopant": "Sn", "share": 75}, "added_cations_1e14_per_cm2": {"C": 1.81, "Sn": 5.44}, "method": "Learned potentials made this structure. NEP89 quenched the two films, and PET-MAD relaxed them, and then, with every mass set to 25 u, melted the middle of the stack at 5000 K, held it at 3200 K for 4.5 ps, cooled it to 1400 K in 9 ps and then to 100 K, and relaxed it. r²SCAN at 500 eV (PAW, Γ point, dipole correction) then relaxed it for up to 12 steps, towards 0.12 eV/Å. Atoms tagged 0 stayed where the potentials put them, and those tagged 2 moved as one body. The undoped stacks' and crystalline oxides' values were calculated beforehand in the DFT code, with the same PAW files. A threshold shift is the vacuum step of a blank, which is the same stack with a layer of HfO₂, less this stack's. In trials with C alone, no chain of bonds joined the silica to the hafnia in 12 of 16 cells. The shift of such a cell is that of two separate faces with the oxide between them, and not of a bonded gate stack. About half of the carbon was free CO₂.", "check_against_measurements": "This method missed its check: for six elements, differences between mean shifts were 0.32 V off, where 0.25 was allowed and predicting no change gives 0.44. That supports a large change's direction, and not its size. The other quantities are unchecked. No measured shift was compared for C. No measured shift was compared for Sn.", "limits": "There is no silicon channel, gate metal or fixed charge, and the layer was put at the interface by hand. The potentials have no explicit long-range electrostatics. PET-MAD's energies favour large dipoles more than r²SCAN's do, so it probably exaggerates differences between layers. The slab's free faces can set its gap. The melt's height is fixed by an assumed volume for each oxide, which the added thickness mostly repeats.", "note": "This is one small glass. Its step scatters from glass to glass by 0.6 to 1.2 V, depending on the layer, so only the mean of many is a prediction. A state's shares are as the DFT code divides it among the atoms, and another division would give other shares.", "zero_of_the_shifts": "The blank only adds HfO₂ to HfO₂, which should shift nothing, yet its vacuum step lies 0.26 ± 0.05 V from that of the stack with no layer, for an unknown cause. So the zero of these shifts is unsure by about that much, and those from the blank were mostly more negative than the measured ones. This layer's mean shift is negative from the blank and positive from the stack with no layer, so the calculation doesn't show which way it moves a threshold.", "threshold_shift_of_all_cells_V": {"mean": -0.036, "standard_error": 0.083, "cells": 109, "mean_from_the_stack_with_no_layer": 0.243}, "r2SCAN": {"vacuum_step_hafnia_less_silica_eV": -0.977, "slab_gap_eV": 3.685, "highest_filled_state_shares": {"O": 0.96, "Si": 0.0, "Hf": 0.03, "C": 0.0, "Sn": 0.01}, "lowest_empty_state_shares": {"O": 0.61, "Si": 0.02, "Hf": 0.06, "C": 0.02, "Sn": 0.29}, "threshold_shift_V": 0.523, "largest_force_left_eV_per_angstrom": 2.507, "dopants": {"C": {"effective_coordination_number": 2.5, "oxygen_bond_angstrom": 1.223, "share_of_its_oxygens_on_Si": 0.0, "share_of_its_oxygens_on_Hf": 0.0}, "Sn": {"effective_coordination_number": 4.93, "oxygen_bond_angstrom": 2.02, "share_of_its_oxygens_on_Si": 0.3, "share_of_its_oxygens_on_Hf": 0.59}}, "Si_O_Si_bridges": 43, "oxygens_on_one_Si": 10, "O_O_bonds": 0}, "structure_from_the_learned_potentials": {"cell_angstrom": [10.5, 10.5, 30.0], "elements": "O O Si Si Si O O O Si O O Si O O Si O Si O Si Si O O O O O Si O Si O O O O Si O Si Si O O Si O O O O Si O O O O O O Si O O Si O O O O O O Si O Si O Si Si O O O Si Si O O O O O O O Hf O O Hf O Hf O Hf Hf O Hf O Hf Hf O O Hf O O O Hf O O O O O O Hf O O Hf O O Hf O O Hf O Hf O Hf O Hf Hf Hf O Hf O Hf O O O Hf O O O O O O O O O Hf O O Hf O O O O O C O Sn Sn Sn O O O O C O O Sn O Sn O O O Sn", "tags": "111000111001100110111010000111100000001000100111101011110011111010111000221111211121221112211211222122211221112111112111122122111212121122111112111111111111111111111111", "positions_angstrom": [[3.72, 9.143, 10.094], [9.471, 0.318, 11.174], [0.882, 6.596, 11.087], [5.177, 0.056, 7.05], [10.236, 8.836, 7.436], [8.065, 0.122, 8.749], [3.116, 3.58, 12.448], [1.631, 10.49, 10.685], [2.623, 9.323, 17.922], [1.141, 4.42, 7.83], [4.697, 5.555, 5.87], [1.596, 3.563, 11.902], [8.714, 1.464, 13.571], [2.021, 5.082, 5.465], [1.091, 3.98, 6.263], [1.805, 7.862, 11.543], [5.022, 9.658, 12.681], [6.965, 6.523, 7.013], [8.983, 9.909, 9.893], [4.85, 4.904, 9.703], [1.094, 6.42, 9.491], [5.476, 10.496, 8.613], [8.12, 6.586, 9.437], [4.266, 1.364, 6.651], [8.49, 2.088, 7.02], [3.159, 6.142, 5.995], [2.283, 10.496, 5.68], [4.725, 10.448, 10.021], [1.212, 5.139, 11.702], [1.548, 2.63, 10.519], [5.178, 6.362, 10.396], [9.384, 10.019, 6.64], [2.674, 8.983, 6.193], [4.204, 9.258, 6.771], [2.622, 1.268, 6.663], [8.585, 3.684, 6.677], [8.774, 4.814, 7.857], [2.877, 6.382, 7.582], [2.226, 1.285, 9.87], [6.706, 0.15, 6.444], [2.934, 7.616, 5.311], [1.292, 8.655, 7.025], [3.382, 9.754, 12.589], [8.154, 0.487, 7.171], [1.854, 2.555, 6.085], [8.091, 8.785, 10.627], [3.23, 4.76, 9.529], [7.319, 6.567, 11.918], [5.254, 3.804, 10.854], [9.471, 7.399, 7.243], [4.707, 3.883, 12.414], [7.084, 4.106, 6.086], [7.543, 3.268, 18.445], [9.433, 0.149, 12.802], [5.671, 10.345, 11.334], [5.325, 8.049, 12.631], [10.009, 3.853, 5.83], [5.543, 4.683, 8.233], [3.432, 5.804, 15.09], [9.854, 6.961, 11.436], [8.364, 7.223, 10.885], [5.07, 5.436, 12.846], [2.556, 9.268, 11.252], [2.164, 1.002, 8.223], [5.696, 6.634, 11.937], [2.068, 5.464, 8.646], [0.568, 2.935, 12.984], [3.826, 1.304, 10.168], [5.334, 2.9, 13.528], [8.352, 6.4, 7.875], [6.032, 5.204, 6.76], [10.206, 9.215, 9.017], [9.396, 3.297, 23.044], [1.891, 10.158, 22.425], [6.577, 1.095, 16.15], [9.674, 2.578, 16.219], [7.747, 0.302, 18.556], [5.102, 3.764, 16.465], [3.333, 8.558, 22.874], [7.887, 4.325, 14.485], [7.588, 4.499, 20.971], [8.958, 1.84, 17.902], [9.975, 8.642, 24.689], [5.828, 3.594, 21.608], [1.921, 1.563, 24.35], [3.102, 1.522, 22.687], [8.766, 4.906, 19.36], [4.782, 5.58, 21.717], [4.977, 2.125, 15.3], [4.15, 3.34, 22.84], [8.708, 1.379, 22.839], [0.709, 0.143, 20.706], [9.995, 3.249, 19.054], [6.832, 4.714, 23.585], [5.932, 10.462, 21.789], [9.56, 7.96, 17.478], [9.787, 6.992, 22.803], [7.234, 7.705, 24.615], [5.958, 6.578, 23.664], [7.651, 5.589, 17.667], [9.902, 10.133, 22.549], [1.526, 3.514, 22.551], [2.002, 8.61, 24.504], [6.938, 1.913, 21.984], [2.47, 10.329, 19.259], [0.648, 6.884, 24.264], [1.745, 6.773, 22.565], [2.136, 1.737, 20.871], [6.635, 7.717, 20.478], [2.237, 5.134, 20.707], [1.914, 4.989, 24.573], [5.949, 10.071, 17.84], [8.138, 6.523, 14.966], [1.283, 4.967, 16.553], [8.953, 9.161, 19.16], [10.172, 0.357, 18.948], [8.741, 5.201, 22.805], [5.007, 3.617, 19.767], [0.932, 3.408, 20.465], [1.732, 10.032, 16.76], [0.492, 6.769, 20.755], [3.045, 5.134, 22.865], [0.533, 3.346, 24.245], [3.791, 5.313, 18.047], [8.404, 8.501, 23.21], [9.917, 1.381, 24.532], [2.805, 3.885, 16.969], [10.103, 4.947, 21.171], [5.576, 9.57, 20.005], [7.401, 10.295, 23.208], [3.77, 6.223, 19.898], [9.938, 5.172, 24.585], [7.94, 9.246, 21.007], [5.418, 8.349, 22.427], [7.42, 6.87, 22.227], [3.196, 7.843, 20.913], [3.963, 6.725, 23.925], [4.329, 10.482, 23.112], [6.77, 8.944, 16.108], [8.691, 6.954, 19.982], [5.88, 4.47, 18.158], [4.644, 1.462, 21.104], [4.173, 9.161, 17.535], [0.709, 10.231, 24.138], [5.461, 6.614, 15.841], [9.891, 5.193, 14.563], [2.093, 7.787, 18.29], [0.37, 10.336, 13.534], [0.164, 8.698, 20.346], [8.625, 5.362, 14.682], [2.271, 2.974, 18.701], [9.656, 3.094, 14.344], [7.743, 7.358, 16.784], [3.62, 1.6, 19.384], [4.868, 1.304, 17.95], [5.557, 10.461, 13.993], [3.084, 2.35, 15.698], [0.804, 7.689, 15.379], [4.452, 6.211, 15.446], [8.375, 9.499, 13.312], [5.729, 6.278, 19.374], [7.491, 10.373, 14.857], [10.146, 1.766, 21.268], [0.768, 6.769, 17.141], [0.258, 5.871, 18.93], [7.118, 8.328, 18.496], [9.19, 10.391, 16.059], [0.373, 9.597, 15.397]]}, "structure_after_r2SCAN": {"cell_angstrom": [10.5, 10.5, 30.0], "elements": "O O Si Si Si O O O Si O O Si O O Si O Si O Si Si O O O O O Si O Si O O O O Si O Si Si O O Si O O O O Si O O O O O O Si O O Si O O O O O O Si O Si O Si Si O O O Si Si O O O O O O O Hf O O Hf O Hf O Hf Hf O Hf O Hf Hf O O Hf O O O Hf O O O O O O Hf O O Hf O O Hf O O Hf O Hf O Hf O Hf Hf Hf O Hf O Hf O O O Hf O O O O O O O O O Hf O O Hf O O O O O C O Sn Sn Sn O O O O C O O Sn O Sn O O O Sn", "tags": "111000111001100110111010000111100000001000100111101011110011111010111000221111211121221112211211222122211221112111112111122122111212121122111112111111111111111111111111", "positions_angstrom": [[3.673, 9.116, 10.052], [9.508, 0.318, 11.067], [0.866, 6.585, 11.074], [5.177, 0.056, 7.05], [10.236, 8.836, 7.436], [8.065, 0.122, 8.749], [3.165, 3.574, 12.377], [1.625, 10.499, 10.67], [2.615, 8.825, 17.544], [1.141, 4.42, 7.83], [4.697, 5.555, 5.87], [1.652, 3.571, 11.832], [8.786, 1.317, 13.423], [2.021, 5.082, 5.465], [1.091, 3.98, 6.263], [1.768, 7.86, 11.525], [4.986, 9.512, 12.631], [6.965, 6.523, 7.013], [8.975, 9.888, 9.854], [4.838, 4.875, 9.681], [1.082, 6.411, 9.483], [5.476, 10.496, 8.613], [8.106, 6.573, 9.428], [4.266, 1.364, 6.651], [8.49, 2.088, 7.02], [3.159, 6.142, 5.995], [2.283, 10.496, 5.68], [4.711, 10.395, 10.006], [1.227, 5.141, 11.698], [1.586, 2.65, 10.452], [5.15, 6.31, 10.412], [9.384, 10.019, 6.64], [2.674, 8.983, 6.193], [4.204, 9.258, 6.771], [2.622, 1.268, 6.663], [8.585, 3.684, 6.677], [8.774, 4.814, 7.857], [2.877, 6.382, 7.582], [2.243, 1.281, 9.857], [6.706, 0.15, 6.444], [2.934, 7.616, 5.311], [1.292, 8.655, 7.025], [3.365, 9.683, 12.563], [8.154, 0.487, 7.171], [1.854, 2.555, 6.085], [8.082, 8.774, 10.589], [3.218, 4.746, 9.522], [7.313, 6.552, 11.879], [5.279, 3.73, 10.754], [9.471, 7.399, 7.243], [4.77, 3.752, 12.318], [7.084, 4.106, 6.086], [7.447, 2.904, 17.974], [9.519, 0.044, 12.661], [5.66, 10.199, 11.306], [5.265, 7.911, 12.658], [10.009, 3.853, 5.83], [5.543, 4.683, 8.233], [3.395, 6.309, 14.821], [9.838, 6.936, 11.427], [8.355, 7.216, 10.865], [5.163, 5.273, 12.825], [2.517, 9.254, 11.221], [2.164, 1.002, 8.223], [5.703, 6.523, 11.941], [2.068, 5.464, 8.646], [0.642, 2.898, 12.892], [3.837, 1.26, 10.192], [5.373, 2.634, 13.287], [8.352, 6.4, 7.875], [6.032, 5.204, 6.76], [10.206, 9.215, 9.017], [9.39, 2.853, 22.543], [1.884, 9.714, 21.924], [6.931, 1.157, 15.841], [9.775, 2.393, 15.989], [7.638, -0.145, 18.21], [4.992, 3.433, 16.039], [3.326, 8.114, 22.372], [8.012, 4.145, 13.693], [7.521, 4.087, 20.456], [8.794, 1.4, 17.419], [9.968, 8.197, 24.187], [5.812, 3.146, 21.086], [1.915, 1.119, 23.849], [3.096, 1.077, 22.186], [8.724, 4.441, 18.832], [4.744, 5.14, 21.187], [5.013, 1.709, 14.991], [4.144, 2.896, 22.338], [8.701, 0.934, 22.338], [0.731, -0.305, 20.198], [9.879, 2.748, 18.649], [6.825, 4.27, 23.083], [5.934, 10.013, 21.314], [9.527, 7.585, 16.993], [9.781, 6.547, 22.301], [7.227, 7.26, 24.114], [5.952, 6.134, 23.162], [7.631, 5.21, 17.169], [9.895, 9.688, 22.047], [1.519, 3.069, 22.049], [1.996, 8.165, 24.002], [6.928, 1.474, 21.478], [2.491, 9.884, 18.828], [0.641, 6.44, 23.762], [1.738, 6.329, 22.064], [2.16, 1.327, 20.359], [6.62, 7.212, 20.043], [2.175, 4.741, 20.163], [1.907, 4.544, 24.072], [5.865, 9.546, 17.569], [7.762, 6.232, 14.485], [1.437, 4.646, 15.831], [8.93, 8.735, 18.725], [10.103, -0.078, 18.518], [8.734, 4.757, 22.303], [4.949, 3.106, 19.213], [0.876, 2.953, 19.974], [1.873, 9.625, 16.346], [0.427, 6.309, 20.19], [3.038, 4.69, 22.363], [0.526, 2.902, 23.743], [3.697, 4.921, 17.578], [8.397, 8.057, 22.709], [9.91, 0.937, 24.03], [2.784, 3.454, 16.477], [10.07, 4.496, 20.654], [5.515, 9.07, 19.556], [7.394, 9.85, 22.706], [3.668, 5.864, 19.372], [9.931, 4.728, 24.084], [7.875, 8.785, 20.545], [5.411, 7.905, 21.925], [7.418, 6.412, 21.747], [3.168, 7.476, 20.417], [3.956, 6.28, 23.424], [4.322, 10.038, 22.61], [6.807, 8.731, 15.785], [8.719, 6.504, 19.529], [5.826, 4.156, 17.671], [4.656, 0.995, 20.572], [4.148, 8.501, 17.194], [0.702, 9.787, 23.636], [5.467, 6.382, 15.855], [9.657, 5.066, 14.818], [1.962, 7.319, 17.857], [0.47, 10.212, 13.33], [0.139, 8.262, 19.873], [8.466, 5.176, 14.328], [2.205, 2.542, 18.189], [9.696, 2.96, 14.17], [7.7, 7.018, 16.351], [3.621, 1.246, 18.866], [4.764, 0.757, 17.35], [5.565, 10.305, 13.936], [3.098, 1.898, 15.261], [0.714, 7.416, 14.904], [4.431, 6.337, 15.345], [8.504, 9.342, 13.16], [5.647, 5.866, 18.889], [7.597, 10.224, 14.669], [10.201, 1.319, 20.816], [0.687, 6.319, 16.566], [0.179, 5.375, 18.324], [7.096, 7.846, 18.088], [9.283, 10.183, 15.864], [0.41, 9.323, 15.104]]}, "run_times": ["melt and quench of 2 cells with the learned potential PET-MAD, 64 runs (168 atoms): 2,251 to 5,944 s each on 4 vCPUs (AMD EPYC, Intel Xeon).", "r²SCAN relaxation, 119 runs (168 atoms): 182 to 920 s each on 16 vCPUs (AMD EPYC, Intel Xeon).", "HSE06 single point, 4 runs (168 atoms): 528 to 928 s each on 16 vCPUs (AMD EPYC, Intel Xeon)."]}